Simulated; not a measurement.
{"formula": "CaLaAuSe3", "space_group": "P2_1/m", "property": "refractive index and optical absorption", "method": {"name": "r²SCAN+rVV10 by independent particles, moved to HSE06's gap, without excitons, local fields, phonons or spin–orbit coupling", "program": "dft"}, "caution": "Some of these results are doubtful; see the notes after them.", "values": {"refractive_index_at_589_nm": null, "onset_of_direct_absorption_at_1_per_μm_eV": null}, "structure": {"cell": {"a": 7.907, "b": 4.137, "c": 9.89, "beta": 103.64}, "sites": [["Ca", "2e", 0.2635, 0.25, 0.2974], ["La", "2e", 0.7052, 0.25, 0.1655], ["Au", "2e", 0.1193, 0.25, 0.5731], ["Se", "2e", 0.0202, 0.25, 0.8109], ["Se", "2e", 0.5766, 0.25, 0.8542], ["Se", "2e", 0.6867, 0.25, 0.468]], "relaxed_in": "r²SCAN+rVV10", "starting_structure": "a calculated one from the Open Quantum Materials Database"}, "ground_state": {"method": "r²SCAN+rVV10", "program": "dft", "energy_above_hull_meV_per_atom": 136, "magnetic_order": "none"}, "notes_on_the_results": {"notes": ["The unshifted direct gap is under 0.15 eV. The dipoles grow as one over that gap, and a shift doesn't shrink them, so the absorption near the edge can be far too high. So none of the figures in these notes is given as a value.", "Optical spectrum by independent particles, in the DFT code with r²SCAN+rVV10, without excitons, local fields, phonons or spin–orbit coupling. Every transition is moved up by 0.48 eV, which makes the least direct gap 0.56 eV, as in HSE06. That is also its band gap.", "The transition across r²SCAN+rVV10's least direct gap, at Γ, is weak: its Kane energy 2|p|²/m is 0.52 eV, as a mean over polarisations. The first one at that point whose mean Kane energy is 1 eV or more lies 1.64 eV higher.", "Averaged over polarisations, absorption reaches 1 per μm (10⁴ cm⁻¹) at 0.56 eV, which is at the band gap of 0.56 eV, and 10 per μm at 2.60 eV. At 589 nm (2.10 eV) it is 7.8 per μm.", "Some polarisation reaches 1 per μm at 0.56 eV, and at 1.67 eV all of them do, a spread of 1.11 eV. The first polarisation lies along b and the last nearly perpendicular to the ab plane, 90° apart. In between, the strongest absorption falls back to 1.8 per μm, at 1.28 eV.", "Up to 8 eV, the mean ε₂, smoothed by 0.1 eV, has peaks of 2.7 at 0.7 eV, 2.6 at 1.9 eV, 8.7 at 4.4 eV and 8.6 at 6.5 eV.", "With the ions held, the mean permittivity is 9.00 in the static limit, for a long-wave index of 3.00 and a birefringence of 0.623. At 589 nm the mean refractive index is 2.95 (2.88 at 43° from a, 2.94 at 30° from c and 3.03 along b), with a birefringence of 0.149. That photon's energy lies above the direct gap, so the index there is the real part of a complex one, and can change fast with the wavelength. The mean index rises by 0.0235 from 656 to 486 nm, for an Abbe number of 83.0, which doesn't count, since the crystal absorbs at or near those wavelengths.", "Sunlight (AM1.5G) offers 64.4 mA/cm² above the band gap of 0.56 eV, of which a film 500 nm thick on a mirror, with no reflection at its front, absorbs 57.8. With only the radiative loss of a perfect absorber with that gap, the film's efficiency would be 15.5%.", "The shift exceeds the gap that it corrects, so the strength of the absorption near the edge is uncertain. If p, d or f levels of Au form a band edge, spin–orbit coupling mixes them, which can brighten a weak or forbidden transition, though not one that parity forbids, and can shrink the spread between polarisations. r²SCAN+rVV10 misplaces the f levels of La, so the transitions from or to them are unreliable.", "The remaining notes are on the crystal's structure and ground state.", "In r²SCAN+rVV10, a gap as narrow as this crystal's is often half the real one, or less."], "on_the_method": {"known_error": "Our tests don't cover a spectrum that fails its checks."}}, "run_times": {"this_property": ["HSE06 single point with band energies, 2 runs (12 atoms, 48 k-points): 34 s (bands at 5 k-points) and 62 s (bands at 2 k-points) on 16 vCPUs.", "r²SCAN+rVV10 single point with independent-particle optics (12 atoms, 192 k-points, 179 bands, k·p interpolation between the k-points): 35 s on 16 vCPUs (AMD EPYC).", "r²SCAN+rVV10 single point with independent-particle optics (12 atoms, 192 k-points, 1 k-point for the optics, 50 empty bands): 34 s on 16 vCPUs (Intel Xeon).", "Together these used 44 vCPU-minutes."]}}